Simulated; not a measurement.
{"formula": "Ca5P8", "space_group": "C2/m", "property": "point defect", "of": {"defect": "O on P's site", "site": ["P", "4i", 0.2784, 0, 0.7422]}, "method": {"name": "r²SCAN supercell at one k-point, searched from several starting structures in PBEsol, corrected for its size, and set against HSE06's band edges", "program": "VASP 6.6.1, with our DFT code for the band edges and the permittivity, and pydefect 0.10.1 for the correction", "known_error": "Twenty donors' levels were 0.15 eV from measured ones on average, but the seven deeper than 0.1 eV were 0.4 off and the worst 1.4; formation energies were 0.5 eV off for Schottky and Frenkel pairs, nearly all in halides, and a like calculation of neutral oxygen vacancies was 0.8 eV off."}, "notes": ["O₂ is taken as no richer than at 1000 K and 1 bar, and all else is at 0 K.", "Only the nearest neighbours are listed, so longer bonds may be left out.", "The remaining notes are on the crystal's structure and ground state.", "The gap in r²SCAN is typically 20 to 30% too narrow, by our tests."], "structure": {"cell": {"a": 6.911, "b": 11.901, "c": 7.487, "beta": 108.2}, "sites": [["Ca", "2a", 0, 0, 0], ["Ca", "4g", 0, 0.325, 0], ["Ca", "4h", 0, 0.1654, 0.5], ["P", "4i", 0.2784, 0, 0.7422], ["P", "4i", 0.4475, 0, 0.3366], ["P", "8j", 0.2315, 0.3476, 0.7401]], "relaxed_in": "r²SCAN", "starting_structure": "a calculated one from the Materials Project"}, "values": {"host_band_gap_eV": 1.88, "stable_charges": [1, -1], "transition_levels": [{"charges": "+1/-1", "above_valence_band_eV": 1.32, "below_conduction_band_eV": 0.56}], "formation_energy_with_fermi_level_at_valence_band_top_eV": {"+1": 0.25, "-1": 2.89}, "formation_energy_with_fermi_level_in_mid_gap_eV": 1.19, "growth_for_these_energies": {"favours_the_defect": "most", "chemical_potentials_from_elements_at_0_K_eV": {"O": -4.16, "P": -0.34}, "in_equilibrium_with": ["solid CaO from the Materials Project", "solid Ca₃(PO₄)₂ from the Materials Project"]}}, "ground_state": {"method": "r²SCAN", "program": "our DFT code", "energy_above_hull_meV_per_atom": 0, "magnetic_order": "none"}, "notes_on_the_results": {"notes": ["Charges from +1 to −1 were calculated, in a supercell of 52 atoms whose images lie 10.9 Å apart. There, at one mean-value k-point, away from Γ, VASP relaxed ten defect structures with PBEsol, and then, with r²SCAN, the best at each charge that the defect held. A relaxation stops, often at its first step in the second functional, once it is predicted to gain under 4 meV more in the first or 8 meV in the second, and that gain is counted. One that runs out of steps may have up to 50 meV left. The size correction (after Kumagai and Oba) uses a static permittivity of 13.9 to 18.7 by axis. Of three sites it is on the one that is lowest at a charge of +1, by 0.10 and 5.09 eV in PBEsol. Its other charges were started only there, and on another site its levels may differ.", "Aligned by the mean electrostatic potential, HSE06's valence-band top lies 0.32 eV below r²SCAN's, and its conduction-band bottom 0.15 eV above r²SCAN's, whose gap is 1.41 eV with the supercell's settings. Unless it is said below, a deep level stays put while those edges move, so its depth changes by that edge's shift.", "The level (+1/−1) takes more than one electron at once (negative U), and there the charge 0 lies 0.53 eV higher by a hydrogen-like estimate.", "At a charge of +1, it has 1 P at 1.60 Å, where P had 1 P at 2.15 Å, and lies 0.7 Å off the site. At a charge of −1, it has 4 Ca at 2.24 to 2.38 Å, where P had 1 P at 2.15 Å (of which 1 P is now 3.23 Å away), and lies 1.0 Å off the site, and one Ca atom has moved 0.9 Å towards the defect's site."]}, "run_times": {"this_property": ["Our DFT code, r²SCAN single point (13 atoms, 32 k-points): 10 s on 4 vCPUs (AMD EPYC).", "Our DFT code, HSE06 single point with band energies (13 atoms, 63 k-points, bands at 5 k-points): 3.4 min on 16 vCPUs (AMD EPYC).", "Our DFT code, r²SCAN single point with band energies (13 atoms, 63 k-points, bands at 4 k-points): 10 s on 4 vCPUs (AMD EPYC).", "Our DFT code, r²SCAN DFPT Γ-point phonons, permittivity and Born charges with their ground state (13 atoms, 84 k-points, further k-points of its own for the field's response): 61 s on 16 vCPUs (AMD EPYC).", "pydefect, finite-size charge corrections, 9 runs: 2 to 3 s each on 4 vCPUs (AMD EPYC), summing to 23 s.", "Its runs, timed or not, include those on the perfect crystal, and any on an element, but not those behind its hull of competing phases."]}}